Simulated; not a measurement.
{"series": "Ions by the loss of Cl from FeCpCl(CO)ₙ, in the gas", "what_changes": "the number of CO ligands, n", "about": "These values are gathered from the members' own records, and the series may have further members that aren't given here. A pair of members is compared in the methods that have both. The methods disagree on it if two put it in opposite orders, each by more than any stated margin, and it's otherwise too close to tell if one is within that margin. Signs are counted likewise. A percentage is null where the mean size is within the margin. Agreement between methods doesn't show that they're right.", "quantities": [{"quantity": "the threshold at 0 K of dissociative attachment, with the electron on what is lost, in eV", "methods_and_checks": ["A threshold is the least energy that an electron has to bring for the parts at rest, with no barrier or resonance calculated, and a negative one means that the step gives out energy. Single points in PySCF, in a triple-zeta basis with diffuse functions (quadruple zeta for CCSD(T)), on ωB97X-D3(BJ) structures, with a shared spin–orbit shift and, unless the value is vertical, zero-point energy. A member may never have been made. Each ion has the lowest form that any start reached. Other isomers weren't searched for, and may lie lower. Thresholds of attachment aren't checked against measurements."], "members": [{"member": "e⁻ + FeCpCl → FeCp + Cl⁻", "note": "The quartet of FeCp lies too close to its sextet to be sure of its spin.", "ωB97M-V": 1.32, "PBE0-D3(BJ)": 1.21, "r²SCAN-D4": 1.22, "B2GP-PLYP-D3(BJ)": 1.21, "CCSD(T)": 1.23}, {"member": "e⁻ + FeCpCl(CO) → FeCp(CO) + Cl⁻", "note": "The quintet of FeCpCl(CO) lies too close to its triplet to be sure of its spin. In the reference determinant of B2GP-PLYP-D3(BJ), FeCp(CO) is a mixture of spins (⟨S²⟩ is 4.20, against 3.75 for a pure quartet), which makes B2GP-PLYP-D3(BJ) less sure.", "ωB97M-V": -0.14, "PBE0-D3(BJ)": -0.26, "r²SCAN-D4": -0.09, "B2GP-PLYP-D3(BJ)": 0.03}, {"member": "e⁻ + FeCpCl(CO)2 → FeCp(CO)2 + Cl⁻", "note": "In the reference determinant of B2GP-PLYP-D3(BJ), FeCp(CO)2 is a mixture of spins (⟨S²⟩ is 1.00, against 0.75 for a pure doublet), which makes B2GP-PLYP-D3(BJ) less sure.", "ωB97M-V": -0.51, "PBE0-D3(BJ)": -0.65, "r²SCAN-D4": -0.59, "B2GP-PLYP-D3(BJ)": -0.73}], "agreement": {"margin": 0.05, "all methods": {"on_each_member's_sign": {"agree": 2, "disagree": 0, "too_close_to_tell": 1}, "on_each_pair's_order": {"agree": 3, "disagree": 0}}, "PBE0-D3(BJ) against ωB97M-V": {"on_each_member's_sign": {"agree": 3, "disagree": 0}, "on_each_pair's_order": {"agree": 3, "disagree": 0}, "mean_difference": -0.123, "mean_absolute_difference_as_percent_of_the_mean_size": 18.8, "mean_absolute_difference_in_changes_between_members_as_percent_of_their_mean_size": 1.6}, "r²SCAN-D4 against ωB97M-V": {"on_each_member's_sign": {"agree": 3, "disagree": 0}, "on_each_pair's_order": {"agree": 3, "disagree": 0}, "mean_difference": -0.0433, "mean_absolute_difference_as_percent_of_the_mean_size": 11.7, "mean_absolute_difference_in_changes_between_members_as_percent_of_their_mean_size": 8.2}, "B2GP-PLYP-D3(BJ) against ωB97M-V": {"on_each_member's_sign": {"agree": 2, "disagree": 0, "too_close_to_tell": 1}, "on_each_pair's_order": {"agree": 3, "disagree": 0}, "mean_difference": -0.0533, "mean_absolute_difference_as_percent_of_the_mean_size": 25.4, "mean_absolute_difference_in_changes_between_members_as_percent_of_their_mean_size": 21.3}}}, {"quantity": "the threshold at 0 K of dissociative ionisation, in eV", "methods_and_checks": ["A threshold is the least energy that an electron has to bring for the parts at rest, with no barrier or resonance calculated, and a negative one means that the step gives out energy. Single points in PySCF, in a triple-zeta basis with diffuse functions (quadruple zeta for CCSD(T)), on ωB97X-D3(BJ) structures, with a shared spin–orbit shift and, unless the value is vertical, zero-point energy. A member may never have been made. Each ion has the lowest form that any start reached. Other isomers weren't searched for, and may lie lower. The check that follows covers only the members that are marked as within it. On 16 measured thresholds of dissociative ionisation (of halomethanes, three hydrides and three carbonyls), ωB97M-V is off by a mean of 0.25 eV (2.1%), which passes the limit of 3% that was set beforehand, as do its trends."], "members": [{"member": "e⁻ + FeCpCl → FeCp⁺ + Cl + 2 e⁻", "ωB97M-V": 11.4, "PBE0-D3(BJ)": 11.35, "r²SCAN-D4": 11.46, "B2GP-PLYP-D3(BJ)": 11.39, "CCSD(T)": 11.48}, {"member": "e⁻ + FeCpCl(CO) → FeCp(CO)⁺ + Cl + 2 e⁻", "note": "The methods disagree on the spin of FeCp(CO)⁺: the triplet is lower in r²SCAN-D4, by up to 0.03 eV. The relaxed FeCp(CO)⁺ is taken as the quintet in every method. The quintet of FeCpCl(CO) lies too close to its triplet to be sure of its spin.", "ωB97M-V": 10.39, "PBE0-D3(BJ)": 10.32, "r²SCAN-D4": 10.89, "B2GP-PLYP-D3(BJ)": 10.39}, {"member": "e⁻ + FeCpCl(CO)2 → FeCp(CO)2⁺ + Cl + 2 e⁻", "ωB97M-V": 9.9, "PBE0-D3(BJ)": 9.87, "r²SCAN-D4": 10.39, "B2GP-PLYP-D3(BJ)": 10.29}], "agreement": {"margin": 0.05, "all methods": {"on_each_member's_sign": {"agree": 3, "disagree": 0}, "on_each_pair's_order": {"agree": 3, "disagree": 0}}, "PBE0-D3(BJ) against ωB97M-V": {"on_each_member's_sign": {"agree": 3, "disagree": 0}, "on_each_pair's_order": {"agree": 3, "disagree": 0}, "mean_difference": -0.05, "mean_absolute_difference_as_percent_of_the_mean_size": 0.5, "mean_absolute_difference_in_changes_between_members_as_percent_of_their_mean_size": 2.7}, "r²SCAN-D4 against ωB97M-V": {"on_each_member's_sign": {"agree": 3, "disagree": 0}, "on_each_pair's_order": {"agree": 3, "disagree": 0}, "mean_difference": 0.35, "mean_absolute_difference_as_percent_of_the_mean_size": 3.3, "mean_absolute_difference_in_changes_between_members_as_percent_of_their_mean_size": 29.3}, "B2GP-PLYP-D3(BJ) against ωB97M-V": {"on_each_member's_sign": {"agree": 3, "disagree": 0}, "on_each_pair's_order": {"agree": 3, "disagree": 0}, "mean_difference": 0.127, "mean_absolute_difference_as_percent_of_the_mean_size": 1.3, "mean_absolute_difference_in_changes_between_members_as_percent_of_their_mean_size": 26.7}}}, {"quantity": "the threshold at 0 K of dissociative attachment, with the electron on what remains, in eV", "methods_and_checks": ["A threshold is the least energy that an electron has to bring for the parts at rest, with no barrier or resonance calculated, and a negative one means that the step gives out energy. Single points in PySCF, in a triple-zeta basis with diffuse functions (quadruple zeta for CCSD(T)), on ωB97X-D3(BJ) structures, with a shared spin–orbit shift and, unless the value is vertical, zero-point energy. A member may never have been made. Each ion has the lowest form that any start reached. Other isomers weren't searched for, and may lie lower. Thresholds of attachment aren't checked against measurements."], "members": [{"member": "e⁻ + FeCpCl → FeCp⁻ + Cl", "ωB97M-V": 4.04, "PBE0-D3(BJ)": 4.09, "r²SCAN-D4": 3.97, "B2GP-PLYP-D3(BJ)": 4.07, "CCSD(T)": 3.98}, {"member": "e⁻ + FeCpCl(CO) → FeCp(CO)⁻ + Cl", "note": "The quintet of FeCpCl(CO) lies too close to its triplet to be sure of its spin. In ωB97M-V, FeCp(CO)⁻ is a mixture of spins (⟨S²⟩ is 2.39, against 2.00 for a pure triplet), and no energy is corrected for that.", "ωB97M-V": 2.9, "PBE0-D3(BJ)": 2.69, "r²SCAN-D4": 2.62, "B2GP-PLYP-D3(BJ)": 2.63}, {"member": "e⁻ + FeCpCl(CO)2 → FeCp(CO)2⁻ + Cl", "note": "ωB97M-V lies 0.31 eV outside the other functionals' range for this value, so the main value is unsure. In smaller compounds of transition metals where it did so, CCSD(T) usually lay towards the others. The double hybrid lies 1.53 eV outside the other functionals' range for this value. Either side may be wrong, as where one determinant describes a species badly.", "ωB97M-V": 2.05, "PBE0-D3(BJ)": 1.75, "r²SCAN-D4": 1.58, "B2GP-PLYP-D3(BJ)": 0.05}], "agreement": {"margin": 0.05, "all methods": {"on_each_member's_sign": {"agree": 2, "disagree": 0, "too_close_to_tell": 1}, "on_each_pair's_order": {"agree": 3, "disagree": 0}}, "PBE0-D3(BJ) against ωB97M-V": {"on_each_member's_sign": {"agree": 3, "disagree": 0}, "on_each_pair's_order": {"agree": 3, "disagree": 0}, "mean_difference": -0.153, "mean_absolute_difference_as_percent_of_the_mean_size": 6.2, "mean_absolute_difference_in_changes_between_members_as_percent_of_their_mean_size": 17.6}, "r²SCAN-D4 against ωB97M-V": {"on_each_member's_sign": {"agree": 3, "disagree": 0}, "on_each_pair's_order": {"agree": 3, "disagree": 0}, "mean_difference": -0.273, "mean_absolute_difference_as_percent_of_the_mean_size": 9.1, "mean_absolute_difference_in_changes_between_members_as_percent_of_their_mean_size": 20.1}, "B2GP-PLYP-D3(BJ) against ωB97M-V": {"on_each_member's_sign": {"agree": 2, "disagree": 0, "too_close_to_tell": 1}, "on_each_pair's_order": {"agree": 3, "disagree": 0}, "mean_difference": -0.747, "mean_absolute_difference_as_percent_of_the_mean_size": 25.6, "mean_absolute_difference_in_changes_between_members_as_percent_of_their_mean_size": 102.0}}}]}